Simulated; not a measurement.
{"formula": "ScPtAl5", "space_group": "P4/mmm", "property": "relaxed structure and formation energy", "method": {"name": "r²SCAN", "program": "dft", "known_error": "On alloys and other crystals with few anions or none in our tests, it missed measured formation enthalpies by 0.05 eV per atom and volumes by 1.5% on average. Its competing phases and elements may have used one too. Put on one zero, their energies agreed within 0.13 meV per atom in nine of ten, but about one magnetic run in fifty ended in another state."}, "notes": ["A learned potential took the relaxation's first steps, and DFT finished it. No distortion of lower symmetry was looked for, except any that an order of spins or orbitals brings, so the crystal may be unstable against one.", "The values with spin–orbit coupling rest on a further run, with no atom moved. All the others leave it out.", "The hull is built from a list of measured and predicted phases of these elements, in the same method. Most of those were relaxed by a learned potential and then loosely by DFT, which in a few left the potential's cell as it was.", "In our tests the cohesive energies of 22 transition metals missed by 0.4 eV per atom on average, and a compound carries its elements' errors in proportion.", "The states at the Fermi level are averaged over about 0.1 eV.", "A label such as Al1 counts that element's sites, in the structure's order.", "The formation energy is relative to hcp Sc (ferromagnetic in r²SCAN, unlike the real metal; the moments lower that metal by about 40 meV per Sc atom), fcc Pt and fcc Al.", "Our list of phases has no other structure of this formula, so none was compared."], "structure": {"cell": {"a": 4.228, "c": 6.721}, "sites": [["Sc", "1a", 0, 0, 0], ["Pt", "1b", 0, 0, 0.5], ["Al", "1c", 0.5, 0.5, 0], ["Al", "4i", 0, 0.5, 0.2912]], "relaxed_in": "r²SCAN", "before_relaxation": {"source": "a calculated one from the Alexandria database", "space_group": "P4/mmm", "cell": {"a": 4.238, "c": 6.787}, "sites": [["Sc", "1a", 0, 0, 0], ["Pt", "1b", 0, 0, 0.5], ["Al", "1c", 0.5, 0.5, 0], ["Al", "4i", 0, 0.5, 0.2907]]}}, "values": {"formation_energy_eV_per_atom": -0.674, "energy_above_hull_meV_per_atom": 37, "cohesive_energy_eV_per_atom": 4.63, "band_gap_eV": 0.0, "states_at_fermi_level_per_eV_per_atom": 0.29, "unenhanced_sommerfeld_coefficient_mJ_per_K2_per_mol_of_atoms": 0.69, "density_g_per_cm3": 5.18, "volume_Å3_per_atom": 17.16, "magnetic_order": "none", "formation_energy_with_spin_orbit_eV_per_atom": -0.671, "band_gap_with_spin_orbit_eV": 0.0, "states_at_fermi_level_with_spin_orbit_per_eV_per_atom": 0.3, "dimensions_of_bonding": 3, "is_polar": false, "nearest_neighbours_Å": {"Pt–Al": 2.54, "Al–Al": 2.81, "Sc–Al": 2.88}, "neighbours": {"Sc": "12 Al (8 at 2.88 and 4 at 2.99 Å)", "Pt": "8 Al at 2.54 Å [cube]", "Al1": "8 Al at 2.88 Å and 4 Sc at 2.99 Å [cuboctahedron]", "Al2": "2 Pt at 2.54 Å (113° apart), 7 Al (1 at 2.81, 2 at 2.88 and 4 at 2.99 Å) and 2 Sc at 2.88 Å"}, "shortest_distances_of_other_pairs_Å": {"Sc–Pt": 3.36}, "lowest_mixture_of_other_formulas": [{"formula": "Sc4Pt9Al24", "space_group": "P-1", "share_of_atoms": 0.587, "formation_energy_eV_per_atom": -0.949, "structure_is_by_analogy": true}, {"formula": "ScAl3", "space_group": "Pm-3m", "share_of_atoms": 0.318, "formation_energy_eV_per_atom": -0.481, "structure_is_from": "the Materials Project"}, {"formula": "Al", "share_of_atoms": 0.095}], "energy_above_that_mixture_meV_per_atom": 37}, "notes_on_the_results": {"notes": ["The relaxed crystal is itself among the listed phases, one from Alexandria.", "No lower state came from starting with parallel or opposed spins."]}, "run_times": {"relaxation_and_ground_state": ["The learned potential PET-MAD, first guess at the structure, which DFT may not use (7 atoms): 12 s on 4 vCPUs (AMD EPYC).", "r²SCAN single point, 9 runs: from 6 s (7 atoms, 294 k-points, light settings) to 14 s (14 atoms, 144 k-points, spin-polarised, light settings) on 4 vCPUs (AMD EPYC), summing to 85 s.", "r²SCAN single point (14 atoms, 144 k-points, spin-polarised, light settings): 9 s on 16 vCPUs (AMD EPYC).", "r²SCAN relaxation (7 atoms, 300 k-points, 4 steps): 10 s on 4 vCPUs (AMD EPYC).", "r²SCAN single point with band energies (7 atoms, 384 k-points, bands at 186 k-points): 11 s on 4 vCPUs (AMD EPYC).", "r²SCAN single point with density of states (7 atoms, 245 k-points, 1,960-point k-mesh for the density of states): 8 s on 4 vCPUs (AMD EPYC).", "r²SCAN+SOC single point with density of states (7 atoms, 245 k-points, 1,960-point k-mesh for the density of states): 13 s on 16 vCPUs (AMD EPYC).", "Together these used 14 vCPU-minutes."]}}